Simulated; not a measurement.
{"series": "Mo(CH2CHCH2)Cp(CO)2* + O* → Mo(CH2CCH2)Cp(CO)2* + OH* (Cp is cyclopentadienyl, C5H5), on the clean faces of conductors", "what_changes": "the face", "about": "These values are gathered from the members' own records, and the series may have further members that aren't given here. A pair of members is compared in the methods that have both. The methods disagree on it if two put it in opposite orders, each by more than any stated margin, and it's otherwise too close to tell if one is within that margin. Signs are counted likewise. A percentage is null where the mean size is within the margin. Agreement between methods doesn't show that they're right.", "quantities": [{"quantity": "the reaction's energy, in eV", "methods_and_checks": ["Plane-wave PAW DFT. rev-vdW-DF2 made the structures and vibrations, from starts that learned potentials proposed, and r²SCAN+rVV10, optB88-vdW and RPBE are single points on those structures. optB88-vdW is close kin to rev-vdW-DF2, so their agreement shows little, and RPBE has no dispersion, so it binds large fragments too weakly. A star marks what is adsorbed. Each fragment is alone in its cell on a clean face, where a film that grows is crowded and rough. Energies are electronic, with no zero-point energy unless they say so. Against 9 binding energies of H, O and small molecules on Ru, Rh and Ir, derived from measurements, the mean absolute error was 0.33 eV (29% of the mean size) in rev-vdW-DF2, 0.49 (43%) in r²SCAN+rVV10, 0.33 (29%) in optB88-vdW and 0.29 (25%) in RPBE. In rev-vdW-DF2, all of them were too strong. RPBE's error is mostly that of NH₃ and two alkanes, which it binds too weakly or not at all. In rev-vdW-DF2, 7 differences between them of over 0.2 eV (0.61 on average) were 25% off, and 100% had the right sign. So rev-vdW-DF2 missed our pass mark (0.2 eV and 25%, with differences under 50% off and 85% right in sign). Trends between faces are barely tested. No measured case had a halogen, a precursor or a large ligand, or was on Mo or a compound. In all 26 whole reactions that were checked against tabulated enthalpies (of metal halides, carbonyls and RuO₄), all four methods put the way from the gaseous precursor to the film too far uphill, by a mean 1.6 to 1.9 eV a molecule (47% to 57% of the mean size). Their spread doesn't show this error, and how it's shared among the steps is unknown."], "members": [{"member": "Mo(111)", "rev-vdW-DF2": 0.23, "r²SCAN+rVV10": 0.25, "optB88-vdW": 0.19, "RPBE": 0.07}, {"member": "Mo(321)", "note": "Mo(CH2CHCH2)Cp(CO)2* has a ring that lies on the slab, and holds its Mo by only one carbon, so it's well on the way to splitting.", "rev-vdW-DF2": 0.28, "r²SCAN+rVV10": 0.21, "optB88-vdW": 0.19, "RPBE": 0.04}], "agreement": {"margin": 0.05, "all methods but RPBE": {"on_each_member's_sign": {"agree": 2, "disagree": 0}, "on_each_pair's_order": {"agree": 0, "disagree": 0, "too_close_to_tell": 1}}, "all methods": {"on_each_member's_sign": {"agree": 1, "disagree": 0, "too_close_to_tell": 1}, "on_each_pair's_order": {"agree": 0, "disagree": 0, "too_close_to_tell": 1}}, "r²SCAN+rVV10 against rev-vdW-DF2": {"on_each_member's_sign": {"agree": 2, "disagree": 0}, "on_each_pair's_order": {"agree": 0, "disagree": 0, "too_close_to_tell": 1}, "mean_difference": -0.025, "mean_absolute_difference_as_percent_of_the_mean_size": 17.6, "mean_absolute_difference_in_changes_between_members_as_percent_of_their_mean_size": 180.0}, "optB88-vdW against rev-vdW-DF2": {"on_each_member's_sign": {"agree": 2, "disagree": 0}, "on_each_pair's_order": {"agree": 0, "disagree": 0, "too_close_to_tell": 1}, "mean_difference": -0.065, "mean_absolute_difference_as_percent_of_the_mean_size": 25.5, "mean_absolute_difference_in_changes_between_members_as_percent_of_their_mean_size": 100.0}, "RPBE against rev-vdW-DF2": {"on_each_member's_sign": {"agree": 1, "disagree": 0, "too_close_to_tell": 1}, "on_each_pair's_order": {"agree": 0, "disagree": 0, "too_close_to_tell": 1}, "mean_difference": -0.2, "mean_absolute_difference_as_percent_of_the_mean_size": 78.4, "mean_absolute_difference_in_changes_between_members_as_percent_of_their_mean_size": 160.0}}}, {"quantity": "the barrier, as the rise from the reactants to the highest of them, the top and the products, in eV", "methods_and_checks": ["Plane-wave PAW DFT. rev-vdW-DF2 made the structures and vibrations, from starts that learned potentials proposed, and r²SCAN+rVV10, optB88-vdW and RPBE are single points on those structures. optB88-vdW is close kin to rev-vdW-DF2, so their agreement shows little, and RPBE has no dispersion, so it binds large fragments too weakly. A star marks what is adsorbed. Each fragment is alone in its cell on a clean face, where a film that grows is crowded and rough. Energies are electronic, with no zero-point energy unless they say so. Against 15 barriers of small molecules on Ru, Rh, Ir and NiAl, derived from measurements (three are those of functionals that match molecular beams, one of them RPBE), the mean absolute error was 0.41 eV (46% of the mean size) in rev-vdW-DF2, 0.50 (55%) in r²SCAN+rVV10, 0.35 (39%) in optB88-vdW and 0.16 (18%) in RPBE. On average rev-vdW-DF2 put the 7 from the gas 0.56 eV (77%) too low, the 5 splittings on the surface 0.29 eV (31%) too low and the 3 recombinations 0.28 eV (22%) too high. In rev-vdW-DF2, 29 differences between them of over 0.2 eV (0.87 on average) were 58% off, and 86% had the right sign. So rev-vdW-DF2 missed our pass mark (0.2 eV and 25%, with differences under 50% off and 85% right in sign). RPBE met it. Trends between faces are barely tested. No measured case had a halogen, a precursor or a large ligand, or was on Mo or a silicide. In all 26 whole reactions that were checked against tabulated enthalpies (of metal halides, carbonyls and RuO₄), all four methods put the way from the gaseous precursor to the film too far uphill, by a mean 1.6 to 1.9 eV a molecule (47% to 57% of the mean size). Their spread doesn't show this error, and how it's shared among the steps is unknown."], "members": [{"member": "Mo(111)", "rev-vdW-DF2": 1.57, "r²SCAN+rVV10": 1.62, "optB88-vdW": 1.62, "RPBE": 1.62}, {"member": "Mo(321)", "note": "On the lowest proposed path DFT couldn't converge this step's saddle, so the barrier is only an estimate, which may be too high or too low. Mo(CH2CHCH2)Cp(CO)2* has a ring that lies on the slab, and holds its Mo by only one carbon, so it's well on the way to splitting. ", "rev-vdW-DF2": 1.81, "r²SCAN+rVV10": 1.93, "optB88-vdW": 1.72, "RPBE": 1.5}], "agreement": {"margin": 0.05, "all methods but RPBE": {"on_each_member's_sign": {"agree": 2, "disagree": 0}, "on_each_pair's_order": {"agree": 1, "disagree": 0}}, "all methods": {"on_each_member's_sign": {"agree": 2, "disagree": 0}, "on_each_pair's_order": {"agree": 0, "disagree": 1}}, "r²SCAN+rVV10 against rev-vdW-DF2": {"on_each_member's_sign": {"agree": 2, "disagree": 0}, "on_each_pair's_order": {"agree": 1, "disagree": 0}, "mean_difference": 0.085, "mean_absolute_difference_as_percent_of_the_mean_size": 5.0, "mean_absolute_difference_in_changes_between_members_as_percent_of_their_mean_size": 29.2}, "optB88-vdW against rev-vdW-DF2": {"on_each_member's_sign": {"agree": 2, "disagree": 0}, "on_each_pair's_order": {"agree": 1, "disagree": 0}, "mean_difference": -0.02, "mean_absolute_difference_as_percent_of_the_mean_size": 4.1, "mean_absolute_difference_in_changes_between_members_as_percent_of_their_mean_size": 58.3}, "RPBE against rev-vdW-DF2": {"on_each_member's_sign": {"agree": 2, "disagree": 0}, "on_each_pair's_order": {"agree": 0, "disagree": 1}, "mean_difference": -0.13, "mean_absolute_difference_as_percent_of_the_mean_size": 10.7, "mean_absolute_difference_in_changes_between_members_as_percent_of_their_mean_size": 150.0}}}]}